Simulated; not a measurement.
{"material": "amorphous Hf₆₄Sc₂₈Zr₈ oxynitride with 22% N", "nominal_atomic_percent": {"Hf": 23.92, "N": 13.78, "O": 48.85, "Sc": 10.46, "Zr": 2.99}, "how_its_cells_were_made": "The learned potential PET-MAD-S 1.6 cooled 6 melts of about 99 atoms (starting temperature 4100 to 4400 K) at 91 to 280 K/ps, with its pressure corrected to DFT's, to 45% of their starting temperature, and then to 300 K in a few ps. VASP, in r²SCAN+rVV10 without spin, then relaxed each glass's atoms and volume at 0 K. Springs kept the hot anions from pairing. So fast a quench leaves more disorder than a real glass has, and the composition may really crystallise or unmix.", "cell": "Number 2 of 6. One cell's values scatter about the glass's.", "atoms_in_the_cell": {"Hf": 23, "N": 13, "O": 49, "Sc": 11, "Zr": 3}, "structure": {"method": "A learned potential's quench, last relaxed in r²SCAN+rVV10 by our DFT code.", "cubic_cell_side_angstrom": 10.698, "positions_angstrom": {"Hf": [[7.64, 8.37, 3.4], [2.0, 8.47, 6.85], [6.81, 1.38, 9.05], [0.11, 3.72, 0.26], [5.44, 6.35, 1.34], [9.37, 10.28, 6.57], [1.22, 6.37, 9.81], [3.84, 3.97, 9.67], [8.46, 5.65, 0.84], [1.75, 1.42, 8.61], [7.95, 2.69, 5.76], [9.84, 0.31, 9.64], [2.06, 1.32, 1.33], [2.73, 4.55, 2.27], [2.76, 0.23, 4.96], [4.44, 3.08, 6.49], [10.14, 8.36, 1.09], [5.88, 0.03, 5.25], [0.73, 2.94, 5.41], [10.62, 10.28, 3.63], [4.46, 7.6, 4.69], [9.72, 3.82, 8.04], [7.23, 7.27, 6.63]], "N": [[3.98, 9.59, 6.06], [0.25, 4.62, 6.49], [4.38, 4.66, 0.93], [9.69, 4.46, 1.86], [5.97, 7.14, 3.27], [8.98, 7.16, 2.31], [1.51, 5.17, 0.85], [6.86, 8.92, 1.22], [6.74, 6.37, 10.38], [1.05, 0.17, 10.39], [5.08, 4.54, 7.97], [3.2, 6.29, 3.38], [3.06, 6.95, 6.16]], "O": [[2.23, 2.65, 10.37], [0.34, 6.83, 4.93], [8.68, 4.03, 4.42], [9.8, 2.3, 6.62], [5.59, 0.86, 1.17], [0.45, 4.7, 9.13], [1.87, 1.46, 6.32], [7.71, 0.75, 5.58], [2.92, 3.82, 5.53], [1.07, 9.69, 5.42], [8.34, 0.29, 8.12], [3.71, 9.16, 3.47], [8.31, 5.63, 7.53], [6.45, 10.26, 3.37], [9.12, 9.44, 4.66], [4.42, 1.38, 4.9], [0.72, 7.38, 7.94], [0.25, 10.56, 7.86], [5.59, 0.97, 7.3], [6.47, 8.76, 5.44], [9.9, 6.72, 10.53], [6.11, 10.18, 9.49], [5.91, 7.91, 8.11], [8.21, 1.22, 10.52], [8.76, 4.22, 9.99], [4.15, 7.97, 0.93], [1.74, 0.62, 3.28], [6.17, 3.55, 5.34], [10.17, 1.54, 4.28], [7.64, 2.98, 7.82], [3.3, 0.18, 8.9], [5.84, 2.96, 10.05], [3.21, 8.39, 8.52], [0.75, 8.71, 2.67], [8.22, 6.64, 4.88], [8.86, 8.41, 7.12], [3.07, 5.76, 9.19], [5.65, 6.26, 5.84], [10.53, 2.27, 9.17], [0.18, 2.11, 1.51], [3.44, 2.58, 2.2], [9.33, 10.14, 2.06], [7.47, 2.19, 2.49], [6.78, 4.86, 2.15], [9.1, 9.18, 10.18], [3.19, 10.36, 1.15], [0.98, 4.2, 3.76], [1.41, 8.01, 0.34], [3.28, 2.69, 8.11]], "Sc": [[6.9, 4.66, 8.97], [2.51, 9.49, 10.23], [10.1, 6.55, 6.64], [7.55, 0.43, 1.59], [9.88, 5.69, 3.63], [6.75, 5.28, 4.2], [2.51, 7.88, 2.21], [9.34, 2.75, 2.82], [4.32, 6.45, 7.75], [5.6, 2.91, 1.53], [1.95, 5.6, 5.12]], "Zr": [[4.71, 9.79, 8.01], [7.18, 8.44, 10.03], [5.0, 9.72, 1.86]]}}, "density": {"method": "The volume that VASP's r²SCAN+rVV10 gave after the learned potential's quench.", "known_error": "It was 4% from the measured density (root mean square) in 45 oxide glasses and dense films.", "g_per_cm3": 7.92}, "thermal_conductivity": {"method": "Calculated by the harmonic theory of Allen and Feldman, in r²SCAN+rVV10 without spin, by our plane-wave PAW DFT code. That relaxed the cell's atoms again at its volume, to 0.003 eV/Å, and found its force constants by perturbation theory, at 500 eV and Γ. They were interpolated to 4×4×4 wavevectors, with the long-ranged forces of the Born charges. A mode's diffusivity sums its couplings to the others by the heat flux, and we gave that sum's delta function a Gaussian's standard deviation of 1.2 meV, which is four spacings of the lower half of the modes. The modes have Bose–Einstein statistics, and the structure is frozen at every temperature. Anharmonicity, the long free paths of sound waves, any electrons' heat and a film's interfaces are left out.", "known_error": "It usually reads low, and it failed its check on films. For about 55 bulk oxide glasses at room temperature, it gave a median 0.8 of the measured value, and 0.65 to 1.1 for eight in ten. About a quarter of those were measured as diffusivities, which we multiplied by our own heat capacities. For 19 oxide and nitride films the median was 0.8 too, but that range was 0.5 to 1.6, and it predicted the changes between one laboratory's films no better than assuming none. In–Zn and In–Ga–Zn oxides read 0.45 to 0.75, and no oxide of Hf or Zr could be checked. Other temperatures are nearly unchecked, and the cold values can be much lower still, as Si₃N₄'s was at 100 K.", "at_300_k_w_per_m_k": 0.834, "along_x_y_and_z_at_300_k_w_per_m_k": [0.873, 0.827, 0.804], "by_temperature_w_per_m_k": {"100 K": 0.401, "150 K": 0.565, "200 K": 0.687, "250 K": 0.774, "300 K": 0.834, "400 K": 0.909, "500 K": 0.95, "600 K": 0.975}}, "dielectric_response": {"method": "Perturbation theory in r²SCAN+rVV10 by our DFT code, on a shifted 2×2×2 mesh, with the ions' part from the harmonic modes at Γ. One soft mode can dominate that part in a cell.", "known_error": "These weren't themselves checked against measurements. In 356 oxide cells both constants were a median 2% above those of a method in VASP, whose static constant erred by about 25% against measured oxides. That one was 1.6 to 1.8 times too high for five of nine films with much La or Zr, and only 0.4 to 0.6 of the four highest measured constants, those of Nb₂O₅, SrTa₂O₆, LaLuO₃ and a bismuth borate.", "electronic_dielectric_constant": 5.16, "static_dielectric_constant": 23.5, "mean_born_charges_e": {"Hf": 4.99, "N": -3.2, "O": -2.63, "Sc": 3.73, "Zr": 4.93}}, "notes_on_the_results": {"remarks": ["1 of the 6 melts showed Bragg peaks at first, and ended amorphous only when cooled again, faster."]}, "run_times": ["r²SCAN+rVV10 relaxation, perturbation theory with a field and Allen–Feldman sums in our DFT code (99 atoms): 863 s on 16 vCPUs (AMD EPYC)."]}